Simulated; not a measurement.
{"formula": "MnSn2(BO3)2", "space_group": "C2/m", "property": "infrared spectrum", "method": {"name": "r²SCAN+U+rVV10 (U = 1.7 eV on Mn), from the harmonic vibrations at Γ and the Born charges, with those charges from Berry phases, and with the electronic permittivity in HSE06", "program": "dft", "known_error": "In our tests of r²SCAN on 200 measured infrared and Raman lines of 41 crystals, half of the frequencies were within 1.6% and nine in ten within 7%, soft ones worst, but no intensity was compared with a measurement; none of those tests was on a magnet."}, "notes": ["By symmetry, the optical modes are 9Ag + 6Bg, seen in Raman spectra alone; and 6Au + 9Bu, seen in infrared spectra alone.", "Only a few kinds of bond are examined in naming a mode's motion, so it may also stretch others.", "The magnetic order has less symmetry than the atoms, and the modes are averaged over its domains, so any splitting that it causes is left out.", "The lines are at their harmonic, transverse frequencies. Stability away from Γ wasn't calculated. Intensities are areas, averaged over directions and for a mole of the formula as it's written. A relative one has the largest as 100, and is null where symmetry forbids the line. Brackets give the direction of the field that is absorbed. Only the main shares of the kinetic energy are given.", "The values leave out spin–orbit coupling.", "The remaining notes are on the crystal's structure and ground state.", "In our tests on oxides of divalent Mn or Ni, the gap in r²SCAN with a U was mostly too narrow, by up to 1.8 eV.", "r²SCAN+U+rVV10 can choose the wrong magnetic order, or give one to a crystal that really has none."], "caution": "Some of these results are doubtful; see the notes after them.", "values": {"infrared_active_lines": 15, "strongest_line_cm-1": 1295, "its_intensity_km_per_mol": 3390, "total_intensity_km_per_mol": 8664, "highest_polar_longitudinal_frequency_cm-1": 1403, "lines": [{"frequency_cm-1": 79, "symmetry": "Ag", "relative_intensity": null, "raman_active": true, "kinetic_energy": "Sn 89%"}, {"frequency_cm-1": 79, "symmetry": "Bg", "relative_intensity": null, "raman_active": true, "kinetic_energy": "Sn 95%"}, {"frequency_cm-1": 118, "symmetry": "Au (∥ b)", "relative_intensity": 3, "raman_active": false, "kinetic_energy": "O 41%, Sn 39%"}, {"frequency_cm-1": 151, "symmetry": "Ag", "relative_intensity": null, "raman_active": true, "kinetic_energy": "Sn 91%"}, {"frequency_cm-1": 156, "symmetry": "Bu (⊥ b)", "relative_intensity": 3, "raman_active": false, "kinetic_energy": "Mn 60%, Sn 27%"}, {"frequency_cm-1": 168, "symmetry": "Bg", "relative_intensity": null, "raman_active": true, "kinetic_energy": "O 99%", "motion": "turns BO₃ groups"}, {"frequency_cm-1": 194, "symmetry": "Bu (⊥ b)", "relative_intensity": 4, "raman_active": false, "kinetic_energy": "Mn 50%, Sn 33%"}, {"frequency_cm-1": 194, "symmetry": "Au (∥ b)", "relative_intensity": 7, "raman_active": false, "kinetic_energy": "Mn 63%, O 35%"}, {"frequency_cm-1": 217, "symmetry": "Bg", "relative_intensity": null, "raman_active": true, "kinetic_energy": "O 77%, B 22%", "motion": "shifts BO₃ groups"}, {"frequency_cm-1": 235, "symmetry": "Bu (⊥ b)", "relative_intensity": 16, "raman_active": false, "kinetic_energy": "Mn 49%, O 40%", "motion": "stretches Mn–O"}, {"frequency_cm-1": 255, "symmetry": "Au (∥ b)", "relative_intensity": 8, "raman_active": false, "kinetic_energy": "O 97%", "motion": "turns BO₃ groups"}, {"frequency_cm-1": 294, "symmetry": "Ag", "relative_intensity": null, "raman_active": true, "kinetic_energy": "O 85%", "motion": "shifts BO₃ groups"}, {"frequency_cm-1": 294, "symmetry": "Bg", "relative_intensity": null, "raman_active": true, "kinetic_energy": "O 96%", "motion": "turns BO₃ groups"}, {"frequency_cm-1": 303, "symmetry": "Bu (⊥ b)", "relative_intensity": 34, "raman_active": false, "kinetic_energy": "O 61%, Sn 19%", "motion": "shifts BO₃ groups"}, {"frequency_cm-1": 309, "symmetry": "Ag", "relative_intensity": null, "raman_active": true, "kinetic_energy": "O 80%", "motion": "shifts BO₃ groups"}, {"frequency_cm-1": 322, "symmetry": "Au (∥ b)", "relative_intensity": 9, "raman_active": false, "kinetic_energy": "O 83%", "motion": "turns BO₃ groups"}, {"frequency_cm-1": 367, "symmetry": "Bu (⊥ b)", "relative_intensity": 7, "raman_active": false, "kinetic_energy": "O 92%", "motion": "turns BO₃ groups"}, {"frequency_cm-1": 373, "symmetry": "Ag", "relative_intensity": null, "raman_active": true, "kinetic_energy": "O 83%"}, {"frequency_cm-1": 520, "symmetry": "Au (∥ b)", "relative_intensity": 5, "raman_active": false, "kinetic_energy": "O 93%", "motion": "bends BO₃ groups"}, {"frequency_cm-1": 547, "symmetry": "Bg", "relative_intensity": null, "raman_active": true, "kinetic_energy": "O 95%", "motion": "bends BO₃ groups"}, {"frequency_cm-1": 646, "symmetry": "Ag", "relative_intensity": null, "raman_active": true, "kinetic_energy": "O 93%", "motion": "bends BO₃ groups"}, {"frequency_cm-1": 665, "symmetry": "Bu (⊥ b)", "relative_intensity": 4, "raman_active": false, "kinetic_energy": "O 90%", "motion": "bends BO₃ groups"}, {"frequency_cm-1": 698, "symmetry": "Bu (⊥ b)", "relative_intensity": 17, "raman_active": false, "kinetic_energy": "B 77%, O 22%", "motion": "bends BO₃ groups"}, {"frequency_cm-1": 748, "symmetry": "Ag", "relative_intensity": null, "raman_active": true, "kinetic_energy": "B 80%, O 20%", "motion": "bends BO₃ groups"}, {"frequency_cm-1": 908, "symmetry": "Bu (⊥ b)", "relative_intensity": 1, "raman_active": false, "kinetic_energy": "O 99%", "motion": "stretches B–O symmetrically"}, {"frequency_cm-1": 913, "symmetry": "Ag", "relative_intensity": null, "raman_active": true, "kinetic_energy": "O 100%", "motion": "stretches B–O symmetrically"}, {"frequency_cm-1": 1149, "symmetry": "Bg", "relative_intensity": null, "raman_active": true, "kinetic_energy": "B 72%, O 28%", "motion": "stretches B–O antisymmetrically"}, {"frequency_cm-1": 1184, "symmetry": "Au (∥ b)", "relative_intensity": 39, "raman_active": false, "kinetic_energy": "B 74%, O 26%", "motion": "stretches B–O antisymmetrically"}, {"frequency_cm-1": 1278, "symmetry": "Ag", "relative_intensity": null, "raman_active": true, "kinetic_energy": "B 77%, O 23%", "motion": "stretches B–O antisymmetrically"}, {"frequency_cm-1": 1295, "symmetry": "Bu (⊥ b)", "relative_intensity": 100, "raman_active": false, "kinetic_energy": "B 76%, O 24%", "motion": "stretches B–O antisymmetrically"}]}, "structure": {"cell": {"a": 8.235, "b": 5.677, "c": 6.223, "beta": 96.29}, "sites": [["Mn", "2a", 0, 0, 0], ["Sn", "4i", 0.2966, 0, 0.6755], ["B", "4i", 0.4001, 0, 0.156], ["O", "4i", 0.2617, 0, 0.0133], ["O", "8j", -0.0186, 0.2952, 0.2271]], "relaxed_in": "r²SCAN+U+rVV10 (U = 1.7 eV on Mn)", "starting_structure": "a calculated one from the Alexandria database"}, "ground_state": {"method": "r²SCAN+U+rVV10", "program": "dft", "energy_above_hull_meV_per_atom": 156, "magnetic_order": "antiferromagnetic"}, "notes_on_the_results": {"notes": ["Those differ slightly, which adds to the error of any difference between the runs, and can by itself fail a check.", "The field's k-mesh was a little too coarse. So HSE06's response is corrected by half of the change that PBEsol+U shows from that mesh to a converged one, since HSE06's electronic permittivity changed by about that share in our tests. Uncorrected, the mean electronic permittivity is 4.28. In our tests HSE06's electronic permittivity was 5% below the measured one in MnO, and 7 to 25% below PBEsol+U's in four oxides.", "The Born charges, as means over directions and each element's atoms, are 2.65 for Mn, 2.88 for Sn, 1.92 for B and −2.04 for O. A line's dipole needn't follow from the mean Born charges, since their principal values run from 2.04 to 3.10 for Mn, from 2.14 to 3.59 for Sn, from 0.65 to 3.23 for B and from −3.37 to −0.93 for O.", "The remaining notes are on the crystal's structure and ground state.", "The crystal's relaxation moved far from the starting structure."]}, "run_times": {"this_property": ["r²SCAN+U+rVV10 finite-difference Γ-point phonons with their ground state (22 atoms, 60 k-points, spin-polarised): 3.8 min on 16 vCPUs (AMD EPYC).", "r²SCAN+U+rVV10 single point with Berry-phase polarisation, 34 runs (22 atoms, 96 k-points, spin-polarised): 14 to 68 s each on 16 vCPUs, summing to 22 min.", "HSE06 single point (22 atoms, 24 k-points, spin-polarised): 35 s on 16 vCPUs (Intel Xeon).", "HSE06 DFPT permittivity and Born charges with their ground state (22 atoms, 24 k-points, spin-polarised): 22 min on 32 vCPUs (Intel Xeon).", "PBEsol+U single point (22 atoms, 40 k-points, spin-polarised): 15 s on 4 vCPUs (Intel Xeon).", "PBEsol+U single point (22 atoms, 140 k-points, spin-polarised): 16 s on 16 vCPUs (Intel Xeon).", "PBEsol+U single point with band energies, 3 runs (22 atoms, 140 k-points, spin-polarised): from 22 s (bands at 45 k-points) to 65 s (bands at 151 k-points) on 16 vCPUs (Intel Xeon), summing to 2.0 min.", "PBEsol+U DFPT permittivity and Born charges with their ground state (22 atoms, 24 k-points, spin-polarised): 3.2 min on 16 vCPUs (Intel Xeon).", "PBEsol+U DFPT permittivity and Born charges with their ground state (22 atoms, 60 k-points, further k-points of its own for the field's response, spin-polarised): 1.8 min on 16 vCPUs (Intel Xeon).", "Together these used 21 vCPU-hours."]}}